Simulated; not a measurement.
{"formula": "BaCuIO6", "space_group": "P312", "property": "effective masses", "method": {"name": "r²SCAN without spin–orbit coupling or phonons, as the bare bands' conductivity masses, averaged over each edge's carriers at 300 K", "program": "The DFT code and BoltzTraP2 26.3.1"}, "notes": ["A carrier's mass is the harmonic mean over directions.", "The distance to the next band is the least at one k-point, among the states within 0.1 eV of the edge.", "The masses are averaged over magnetic domains.", "The moments are held in their order, which a real crystal may have lost at 300 K. Another order, even of nearly the same energy, can halve or double a heavy mass.", "The remaining notes are on the crystal's structure and ground state.", "r²SCAN can choose the wrong magnetic order, or give one to a crystal that really has none."], "caution": "Some of these results are doubtful; see the notes after them.", "structure": {"cell": {"a": 5.156, "c": 5.801}, "sites": [["Ba", "1a", 0, 0, 0], ["Cu", "1d", "1/3", "2/3", 0.5], ["I", "1f", "2/3", "1/3", 0.5], ["O", "6l", 0.3898, 0.0154, 0.6866]], "relaxed_in": "r²SCAN", "starting_structure": "a calculated one from the Alexandria database"}, "values": {"electron_mass_mₑ": 10, "electron_masses_by_direction_mₑ": {"in the ab plane": 9.3, "along c": 14}, "electron_density_of_states_mass_mₑ": 14, "effective_density_of_conduction_states_at_300_K_per_cm3": 1.4e+21, "distance_to_the_next_conduction_band_of_its_spin_eV": 0.08, "hole_mass_mₑ": 12, "hole_masses_by_direction_mₑ": {"in the ab plane": 10, "along c": 20}, "hole_density_of_states_mass_mₑ": 16, "effective_density_of_valence_states_at_300_K_per_cm3": 1.7e+21, "distance_to_the_next_valence_band_of_its_spin_eV": 0.0}, "ground_state": {"method": "r²SCAN", "program": "dft", "energy_above_hull_meV_per_atom": 0, "magnetic_order": "antiferromagnetic"}, "notes_on_the_results": {"notes": ["The gap of these bands, 1.35 eV, is well under HSE06's, 2.83, but HSE06 can overstate the gaps of such compounds, so either may be the nearer.", "The magnetic cell is twice as large as the crystal's primitive cell. That folds the bands, so the next band can be the same one, brought from another wavevector.", "The remaining notes are on the crystal's structure and ground state.", "Without a U, the gap in r²SCAN of a compound with moments on an open d shell can be several times too narrow."], "on_the_method": {"known_error": "We have no test on magnets or on bands as narrow as its electrons' and holes', whose masses depend strongly on the functional, and whose real carriers often hop as small polarons."}}, "run_times": {"this_property": ["r²SCAN single point with band energies, 6 runs (18 atoms, 256 k-points, spin-polarised): from 23 s (bands at 2 k-points) to 3.4 min (bands at 320 k-points) on 16 vCPUs (AMD EPYC), summing to 7.2 min.", "BoltzTraP2, band interpolation and Boltzmann transport (18 atoms, 8 bands, 348 irreducible k-points): 5 s on 4 vCPUs (AMD EPYC).", "Together these used 1.9 vCPU-hours."]}}